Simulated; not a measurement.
{"formula": "Ba6Ca2Ru3TaO18", "space_group": "Cm", "property": "surface energy and band edges", "of": {"face": "(2 0 -1)", "terminations": ["BaO, with Ca at 0.34 Å beneath it as cut", "Ba2O2, with 2 O at 0.13 Å beneath it as cut"]}, "method": {"name": "r²SCAN on a slab", "program": "dft"}, "notes": ["The cut breaks 24.0 Ba–O (2.71 to 3.27 Å), 4.4 Ca–O (2.24 to 2.26 Å) and 1.1 Ta–O (1.90 Å) bonds per nm², for the two new faces together.", "The slab's two sides differ, so its energy and stress are their means, and any pair of numbers is in the order of the terminations.", "The slab is bare and stoichiometric. A learned potential (PET-OMat) chose its cut.", "The values leave out spin–orbit coupling.", "The remaining notes are on the crystal's structure and ground state.", "The magnetic orders were compared without spin–orbit coupling, which is strong on Ru, and can change which is lowest.", "r²SCAN can choose the wrong magnetic order, or give one to a crystal that really has none."], "caution": "Some of these results are doubtful; see the notes after them.", "structure": {"cell": {"a": 10.288, "b": 5.931, "c": 14.692, "beta": 91.18}, "sites": [["Ba", "2a", 0, 0, 0], ["Ba", "2a", 0.0059, 0, 0.6961], ["Ba", "2a", 0.3299, 0, 0.5013], ["Ba", "2a", 0.3372, 0, 0.1903], ["Ba", "2a", 0.6626, 0, 0.3378], ["Ba", "2a", 0.6723, 0, 0.8434], ["Ca", "2a", 0.6689, 0, 0.0904], ["Ca", "2a", 0.6687, 0, 0.5929], ["Ru", "2a", 0.0071, 0, 0.2463], ["Ru", "2a", 0.3301, 0, 0.9331], ["Ru", "2a", 0.3441, 0, 0.7501], ["Ta", "2a", 0.9926, 0, 0.4369], ["O", "2a", 0.1484, 0, 0.3483], ["O", "2a", 0.1878, 0, 0.8324], ["O", "2a", 0.4775, 0, 0.0105], ["O", "2a", 0.5065, 0, 0.6928], ["O", "2a", 0.8231, 0, 0.486], ["O", "2a", 0.861, 0, 0.1671], ["O", "4b", 0.0615, 0.2399, 0.5073], ["O", "4b", 0.0932, 0.2325, 0.1833], ["O", "4b", 0.2448, 0.2333, 0.9951], ["O", "4b", 0.2745, 0.2317, 0.6755], ["O", "4b", 0.4115, 0.2257, 0.8453], ["O", "4b", 0.4261, 0.2756, 0.3328]], "relaxed_in": "r²SCAN", "starting_structure": "a calculated one from the Materials Project", "slab": {"atoms": 180, "thickness_A": 29.3, "surface_cell": {"a": 5.93, "b": 15.75, "gamma": 100.9}}}, "values": {"mean_surface_energy_J_per_m2": null, "ionisation_energy_eV": null, "electron_affinity_eV": null}, "ground_state": {"method": "r²SCAN", "program": "dft", "energy_above_hull_meV_per_atom": 10, "magnetic_order": "antiferromagnetic"}, "notes_on_the_results": {"notes": ["As cut, the slab has an electric field inside, from a polar cut or from charge that passes between its sides, and it wasn't relaxed. Another termination of this face needn't have one. Such a field tilts a slab's levels, and makes its energy depend on its thickness. So its figures are unreliable, and none is given as a value.", "The remaining notes are on the crystal's structure and ground state.", "The crystal's relaxation began in space group P3m1 with 30 atoms in the primitive cell, and didn't keep that symmetry.", "Without a U, the gap in r²SCAN of a compound with moments on an open d shell can be several times too narrow."], "on_the_method": {"known_error": "None applies, since it gives no value."}}, "run_times": {"this_property": ["The learned potential PET-OMat, first guess at the structure, which DFT may not use (60 atoms): 24 s on 4 vCPUs (AMD EPYC).", "The learned potential PET-OMat, screening and relaxations of candidate slabs, 9 runs: from 10 s (at most 96 atoms) to 20 min (at most 200 atoms, 11 faces) on 16 vCPUs (AMD EPYC), summing to 38 min.", "r²SCAN single point, 16 runs (spin-polarised): from 32 min (180 atoms, 8 k-points, cell with vacuum) to 5.0 h (180 atoms, 40 k-points, cell with vacuum) on 32 vCPUs, summing to 22 h.", "r²SCAN single point, 11 runs (spin-polarised): from 2.5 min (60 atoms, 20 k-points) to 39 min (120 atoms, 8 k-points, cell with vacuum) on 16 vCPUs, summing to 2.0 h.", "r²SCAN single point, out of memory (300 atoms, 20 k-points, spin-polarised, cell with vacuum): 13 s on 16 vCPUs (AMD EPYC).", "r²SCAN single point, out of memory (300 atoms, 4 k-points, spin-polarised, cell with vacuum): 5 s on 32 vCPUs (Intel Xeon).", "r²SCAN single point, with its SCF unconverged, 2 runs (300 atoms, 4 k-points, spin-polarised, cell with vacuum): 2.3 to 3.7 h each on 32 vCPUs (Intel Xeon).", "r²SCAN single point, with its SCF unconverged (120 atoms, 8 k-points, spin-polarised, cell with vacuum): 2.2 h on 16 vCPUs (Intel Xeon).", "r²SCAN relaxation in a fixed cell, 4 runs (spin-polarised, cell with vacuum): from 11 min (60 atoms, 6 k-points, 8 steps) to 3.7 h (120 atoms, 12 k-points, 9 steps) on 16 vCPUs, summing to 4.4 h.", "r²SCAN relaxation in a fixed cell, 2 runs (120 atoms, 28 k-points, spin-polarised, cell with vacuum): 47 min (3 steps) and 98 min (10 steps) on 32 vCPUs (AMD EPYC).", "r²SCAN single point with band energies, 2 runs (120 atoms, 60 k-points, bands at 18 k-points, spin-polarised, cell with vacuum): 46 to 87 min each on 32 vCPUs.", "r²SCAN single point with band energies (60 atoms, 10 k-points, bands at 1 k-point, spin-polarised): 1.7 min on 16 vCPUs (AMD EPYC).", "HSE06 single point with band energies (60 atoms, 6 k-points, bands at 4 k-points, spin-polarised): 21 min on 32 vCPUs (AMD EPYC).", "HSE06 single point, 2 runs (60 atoms, 8 k-points, spin-polarised, cell with vacuum): 46 to 78 min each on 32 vCPUs (AMD EPYC).", "Together these used 1273 vCPU-hours.", "These runs were for 8 cuts of its faces together."]}}